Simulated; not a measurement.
{"formula": "Ba2MgAgAu", "space_group": "P4/nmm", "property": "plasma frequency and Fermi velocity", "method": {"name": "r²SCAN", "program": "The DFT code and BoltzTraP2 26.3.1", "known_error": "In our tests on 28 metals, its plasma frequencies missed the measured ones by 13% in the median and were mostly too high, most of all in the magnets Fe and FeSn, at 1.7 and 2.6 times the measured."}, "notes": ["BoltzTraP2 interpolated the bands from 424 irreducible k-points. The sums over the Fermi surface are at 300 K, without spin–orbit coupling. The plasma frequency is Drude's, unscreened. All electrons are taken to have one mean free path λ, which isn't calculated. Correlations that make electrons heavier are left out."], "values": {"plasma_frequency_eV": 3.12, "rms_fermi_velocity_1e5_m_per_s": 4.31, "resistivity_times_mean_free_path_1e-16_ohm_m2": 24.8, "lowest_plasma_frequency_eV": 1.48, "highest_plasma_frequency_eV": 3.67, "resistivity_times_mean_free_path_along_best_axis_1e-16_ohm_m2": 18.2, "resistivity_times_mean_free_path_along_worst_axis_1e-16_ohm_m2": 91.3}, "structure": {"origin_choice": 2, "cell": {"a": 4.674, "c": 15.936}, "sites": [["Ba", "2c", 0.25, 0.25, 0.1887], ["Ba", "2c", 0.25, 0.25, 0.6015], ["Mg", "2a", 0.75, 0.25, 0], ["Ag", "2c", 0.25, 0.25, 0.8978], ["Au", "2c", 0.25, 0.25, 0.3947]], "relaxed_in": "r²SCAN", "starting_structure": "a calculated one from the Alexandria database"}, "ground_state": {"method": "r²SCAN", "program": "dft", "energy_above_hull_meV_per_atom": 34, "magnetic_order": "none"}, "notes_on_the_results": {"notes": ["The plasma frequency is 3.67 eV in the ab plane and 1.48 along c, with a root mean square of 3.12. On their own k-mesh, these sums have 0.70 states per eV and atom at the Fermi level.", "The resistivity times λ is 18.2 × 10⁻¹⁶ Ω m² in the ab plane and 91.3 along c, with a harmonic mean of 24.8."]}, "run_times": {"this_property": ["r²SCAN single point with band energies (10 atoms, 144 k-points, bands at 30 k-points): 18 s on 4 vCPUs (AMD EPYC).", "r²SCAN single point with band energies, 6 runs (10 atoms, 144 k-points): from 7 s (bands at 72 k-points) to 38 s (bands at 320 k-points) on 16 vCPUs, summing to 2.1 min.", "BoltzTraP2, band interpolation and Boltzmann transport, 4 runs (10 atoms, 7 bands): from 3 s (30 irreducible k-points) to 4 s (424 irreducible k-points) on 4 vCPUs (AMD EPYC), summing to 13 s.", "Together these used 36 vCPU-minutes."]}}